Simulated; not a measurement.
{"formula": "YCoGe2", "space_group": "Immm", "property": "Bader charges", "method": {"name": "r²SCAN, with Bader's analysis of the density", "program": "our DFT code", "known_error": "In our tests on over 100 crystals, our DFT code's and VASP's mean charges of an element differed by 0.01 e in the median, and by about 0.3 e at most, in perchlorates, where our DFT code's match a calculation with all the electrons."}, "notes": ["Sites are numbered by element in the order of the structure's list, and are given only where an element's atoms differ by 0.05 e or more.", "A Bader charge is not an oxidation state: in a salt it's usually smaller, and in an alloy it also counts how the atoms share the space.", "Our own script averages the atoms' charges, and gives any maximum of the density on a bond between two like atoms of a non-metal or metalloid to those atoms.", "Electrons between the atoms, as in an electride, count as an atom's unless the density has a maximum there.", "The remaining notes are on the crystal's structure and ground state.", "r²SCAN puts the magnetic metals Cr, Fe and Co too low in energy beside many of their compounds, so one that has been made can seem unstable, most of all where that element is among its competing phases."], "values": {"mean_charges_e": {"Y": 1.68, "Co": -0.57, "Ge": -0.56}, "charges_of_unlike_sites_e": {"Y1": 1.73, "Y2": 1.63, "Ge1": -0.4, "Ge2": -1.01, "Ge3": -0.41}, "mean_basin_volumes_Å3": {"Y": 15.0, "Co": 14.7, "Ge": 19.8}}, "structure": {"cell": {"a": 4.146, "b": 8.587, "c": 15.566}, "sites": [["Y", "4g", 0, 0.2383, 0], ["Y", "4i", 0, 0, 0.2082], ["Co", "8l", 0, 0.2484, 0.3532], ["Ge", "4i", 0, 0, 0.4163], ["Ge", "4j", 0.5, 0, 0.0794], ["Ge", "8l", 0, 0.3392, 0.196]], "relaxed_in": "r²SCAN", "starting_structure": "a calculated one from the Open Quantum Materials Database"}, "ground_state": {"method": "r²SCAN", "program": "our DFT code", "energy_above_hull_meV_per_atom": 16, "magnetic_order": "none"}, "notes_on_the_results": {"notes": ["The remaining notes are on the crystal's structure and ground state.", "Another structure of this formula, one from the Materials Project in space group Cmcm, lies 8 meV per atom below the crystal."]}, "run_times": {"this_property": ["Our DFT code, r²SCAN single point with Bader charges (16 atoms, 384 k-points): 32 s on 16 vCPUs (Intel Xeon)."]}}